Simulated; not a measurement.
{"formula": "HfTa2Sn", "space_group": "P2_1/m", "property": "Mössbauer parameters", "of": {"nucleus": "119Sn"}, "method": {"name": "r²SCAN", "program": "dft", "known_error": "In our tests its isomer shifts missed 27 measured ones by 0.12 mm/s on average, and its splittings were typically a quarter off, and too large for tin(II)."}, "notes": ["The parameters are for atoms at rest. Velocities are for the γ ray of 23.87 keV. The splitting has the sign of eQVzz, for the excited level's tabulated quadrupole moment Q of −132 mb (Stone, IAEA, INDC(NDS)-0833, 2021).", "The isomer shift is against CaSnO₃ or SnO₂, from the density at the nucleus by a straight line that is fitted to the measured shifts of 27 sites. How well it ranks similar crystals hasn't been tested.", "Spin–orbit coupling is left out, which can move the gradients at and beside Hf, Ta and Sn. In our tests it moved some heavy elements' by next to nothing, and Bi's in Bi₂Se₃ by over half.", "Where the asymmetry is near 1, the signs and Vzz's axis say little."], "values": {"sites": {"Sn": {"isomer_shift_mm_per_s": 1.58, "quadrupole_splitting_mm_per_s": 0.24, "Vzz_1e21_V_per_m2": 2.55, "asymmetry": 0.97}}}, "structure": {"cell": {"a": 4.337, "b": 3.694, "c": 10.268, "beta": 101.51}, "sites": [["Hf", "2e", 0.1812, 0.25, 0.3845], ["Ta", "2e", 0.5523, 0.25, 0.1094], ["Ta", "2e", 0.9442, 0.25, 0.8832], ["Sn", "2e", 0.3458, 0.25, 0.6739]], "relaxed_in": "r²SCAN", "starting_structure": "a calculated one from the Alexandria database"}, "ground_state": {"method": "r²SCAN", "program": "dft", "energy_above_hull_meV_per_atom": 49, "magnetic_order": "none"}, "notes_on_the_results": {"notes": ["At Sn the asymmetry is so near 1 that the quadrupole splitting and Vzz have no sign.", "By Löwdin's projections, Sn's valence shell holds 1.27 s and 3.21 p electrons, of which the p orbital along the axis of Vzz holds 1.11 electrons, and the two across it 1.05 each on average. These counts move charge from anions to cations, so they compare only between sites with like neighbours, and to about 0.03 electron. In our tests an imbalance of under 0.2 electron followed the gradient poorly. In a few test crystals an s electron was worth about +3.6 mm/s of shift, and a p electron −0.4."]}, "run_times": {"this_property": ["r²SCAN single point with electric field gradients, 2 runs (8 atoms): 25 s (1,200 k-points) and 39 s (2,464 k-points) on 16 vCPUs (AMD EPYC).", "r²SCAN single point (8 atoms, 540 k-points): 13 s on 16 vCPUs (AMD EPYC).", "Together these used 21 vCPU-minutes."]}}